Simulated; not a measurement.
{"formula": "Na6ZnSn2", "space_group": "C2/m", "property": "lattice thermal conductivity", "of": {"temperature_K": 600}, "method": {"name": "the phonons' Boltzmann equation with three-phonon, four-phonon and isotope scattering but none by electrons, and wave-like tunnelling between branches, on forces from r²SCAN", "program": "The DFT code, phono3py 4.13 and FourPhonon 1.3, with our own scripts for the force constants", "known_error": "In our tests near 300 K, some in PBEsol, crystals that were too anharmonic for this method or had imaginary modes came out at 0.3 to 4 times the measured value."}, "notes": ["Wavevectors q are in the reciprocal axes of the conventional cell.", "The values leave out spin–orbit coupling."], "caution": "Some of these results are doubtful; see the notes after them.", "structure": {"cell": {"a": 10.017, "b": 5.459, "c": 9.329, "beta": 98.34}, "sites": [["Na", "4i", 0.1743, 0, 0.5916], ["Na", "4i", 0.2929, 0, 0.9305], ["Na", "4i", 0.4701, 0, 0.2729], ["Zn", "2a", 0, 0, 0], ["Sn", "4i", 0.145, 0, 0.2496]], "relaxed_in": "r²SCAN", "starting_structure": "a measured one from the Crystallography Open Database"}, "values": {"conductivity_W_per_m_K": null}, "ground_state": {"method": "r²SCAN", "program": "dft", "energy_above_hull_meV_per_atom": 0, "magnetic_order": "none"}, "notes_on_the_results": {"notes": ["The conductivity isn't settled, since in displacements as large as thermal motion's at 600 K the cubic forces are 41.0% of the harmonic ones, and we trust force constants of the lattice at rest only up to 30%. The fitted force constants give no imaginary phonon.", "Its phonons' widths are on average 20.9% of their frequencies, counting none as over 100%, where we trust this perturbation theory only up to 8%. The solution itself came to 0.41 W/(m K), as a mean over directions. That and the figures below may be far off, and count as no values. In our tests, crystals that were too anharmonic mostly came out at 0.4 to 0.9 times their measured conductivities, but CuI at 4 times. The force constants were fitted to the forces in 158 randomly displaced supercells, without the long-range forces of Born charges, for which the crystal's gap in r²SCAN is too narrow.", "By direction, the solution came to 0.41 W/(m K) along a, 0.38 along b and 0.43 along c, and its principal values are 0.38, 0.38 and 0.48. The lowest lies 35° from a.", "The heat capacity is 1.47 MJ/(m³ K). In displacements as large as classical thermal motion's, the cubic forces are 41% of the harmonic ones. The strongest bonds set that figure, which says little of a loosely held atom. Over all the modes, most of which carry little heat, the phonons' widths are on average 20.9% of their frequencies. Four-phonon collisions make 29% of the scattering of those that carry the heat.", "Half of the heat is carried by phonons below 30 cm⁻¹, and nine tenths below 111, in a spectrum that reaches 242 and whose widest gap runs from 200 to 230. Half is carried by free paths of over 2.1 nm, in modes that hold 0.96% of the heat capacity. Half is carried by phonons that are faster than 1.8 km/s, and half by those that live longer than 1.0 ps. These medians follow whichever modes still carry the heat, so more scattering can raise them.", "By frequency, in steps of 20 cm⁻¹ from zero, the shares of the heat are 29, 31, 16, 8, 4, 4 and 3%, with 5% above 140. By branch, counted from the lowest at each wavevector, the first 6 carry 24, 24, 18, 5, 5 and 3%, and the other 21 together 20%.", "These are the 8 modes with the largest shares of the heat on this mesh of 1,078 wavevectors, each with its number of equivalent wavevectors, its frequency, speed and lifetime, and their joint share: branch 3 at q = (0, 1/11, 0), ×2, 22 cm⁻¹, 3.8 km/s, 6.9 ps, 3.5%; branch 3 at q = (1/7, 1/11, 0), ×4, 27 cm⁻¹, 3.6 km/s, 3.1 ps, 2.1%; branch 1 at q = (1/7, 0, 0), ×2, 10 cm⁻¹, 2.4 km/s, 13 ps, 2.0%; branch 1 at q = (1/7, 1/11, 0), ×4, 12 cm⁻¹, 2.2 km/s, 7.5 ps, 2.0%; branch 2 at q = (0, 1/11, 0), ×2, 13 cm⁻¹, 2.3 km/s, 11 ps, 1.9%; branch 2 at q = (0, 1/11, 1/7), ×4, 19 cm⁻¹, 2.8 km/s, 4.3 ps, 1.9%; branch 2 at q = (1/7, 0, 0), ×2, 10 cm⁻¹, 2.3 km/s, 13 ps, 1.9%; branch 1 at q = (0, 0, 1/7), ×2, 7 cm⁻¹, 1.8 km/s, 19 ps, 1.8%. The modes nearest Γ also stand for the longer waves that the mesh misses, so their shares, and those of the lowest frequencies, depend on the mesh. The four-phonon rates are sampled at random, so the lifetime and share of a mode that is scattered mostly that way can be far off.", "It would be 20% higher without four-phonon scattering, the same with one isotope of each element, and the same by relaxation times. Tunnelling between modes gives 56% of it, or 0.23 W/(m K), which is left out of the shares of the heat above. Our own correction for the longest sound waves, which phono3py's mesh samples poorly, gives 6% of the conductivity. In grains of 100 nm, whose walls scatter every phonon, it is 0.40 W/(m K), or 98% as much. That includes 0.23 W/(m K) of tunnelling, which was calculated again with the walls' scattering added to the modes' widths. Of the heat in those grains, tunnelling aside, half is carried below 33 cm⁻¹ and nine tenths below 114, and the lowest three branches carry 64%. With tunnelling, the conductivity within such a grain is 0.40 W/(m K) along a, 0.37 along b and 0.42 along c. Tunnelling isn't calculated again for the mean values without four-phonon scattering and with one isotope of each element, but is held at 0.23 W/(m K).", "By the fitted force constants, the lowest optical mode at Γ is 41 cm⁻¹, moving the atoms mostly along b, with 78% of its kinetic energy on Sn and 22% on Na (15% on Na3); and the lowest mode of the waves that double the cell, at q = (1/2, 1/2, 1/2), is 15 cm⁻¹, with 58% of its kinetic energy on Na (26% on Na2 and 20% on Na3), 29% on Zn and 13% on Sn. Under 40 cm⁻¹ the fit can be off by tens of cm⁻¹, and can hide a weak instability. A mode can be low because its atoms are heavy, so these shares needn't show which atom is held most loosely.", "At 600 K its phonons are strongly damped. Heat then also shifts their frequencies, which is left out, and can change the value by a third or more.", "As calculated, the crystal has no gap, or one of under 0.1 eV. Heat that electrons carry, which is most of a good metal's, is left out, and so is their scattering of phonons. An element's sites are numbered in the order in which the structure lists them.", "In its harmonic spectrum, by frozen waves, a mode at Γ or on the zone's boundary is too soft, beside the calculation's noise, to be sure of its frequency or that it's real.", "The remaining notes are on the crystal's structure and ground state.", "In r²SCAN, a gap as narrow as this crystal's is often half the real one, or less."]}, "run_times": {"this_property": ["Drawing of randomly displaced supercells: 2 s on 4 vCPUs (AMD EPYC).", "r²SCAN single point, 162 runs: from 11 s (27 atoms, 30 k-points) to 43 s (45 atoms, 48 k-points) on 16 vCPUs (AMD EPYC), summing to 58 min.", "phono3py and FourPhonon, phonon Boltzmann transport with three-phonon scattering and randomly sampled four-phonon processes, after a fit of force constants to given forces (9 atoms, 1,078 three-phonon q-points): 7.2 min on 16 vCPUs (AMD EPYC).", "Together these used 17 vCPU-hours."]}}